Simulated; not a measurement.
{"formula": "Ta4W3Al", "space_group": "Pmmm", "property": "electric field gradients and quadrupole couplings", "method": {"name": "r²SCAN", "program": "dft", "known_error": "In our tests on 74 crystals, 83 quadrupole couplings of various elements lay typically 10% from the measured ones, and within 25% four times in five, though small ones can be far off."}, "notes": ["The gradients are for atoms at rest. Vzz is the tensor's principal value of largest size. A coupling is the size of eQVzz/h, for the isotope's tabulated quadrupole moment Q (Stone, IAEA, INDC(NDS)-0833, 2021). A site's number counts its element's sites in the structure's order.", "Spin–orbit coupling is left out, which can move the gradients at and beside Ta and W. In our tests it moved some heavy elements' by next to nothing, and Bi's in Bi₂Se₃ by over half.", "We haven't compared a gradient at W1 and W2 with measurement, so the known error doesn't cover it."], "caution": "Some of these results are doubtful; see the notes after them.", "structure": {"cell": {"a": 3.28, "b": 4.503, "c": 9.102}, "sites": [["Ta", "1a", 0, 0, 0], ["Ta", "1c", 0, 0, 0.5], ["Ta", "2r", 0, 0.5, 0.2468], ["W", "1f", 0.5, 0.5, 0], ["W", "2s", 0.5, 0, 0.258], ["Al", "1h", 0.5, 0.5, 0.5]], "relaxed_in": "r²SCAN", "starting_structure": "a calculated one from the Alexandria database"}, "values": {"sites": {"Ta1": {"Vzz_1e21_V_per_m2": 4.32, "asymmetry": 0.04, "isotope": "181Ta", "quadrupole_coupling_size_MHz": 331, "highest_NQR_line_MHz": 70.9}, "Ta2": {"Vzz_1e21_V_per_m2": 27.6, "asymmetry": 0.97, "isotope": "181Ta", "quadrupole_coupling_size_MHz": 2116, "highest_NQR_line_MHz": 408}, "Ta3": {"Vzz_1e21_V_per_m2": -13.5, "asymmetry": 0.73, "isotope": "181Ta", "quadrupole_coupling_size_MHz": 1034, "highest_NQR_line_MHz": 209}, "W1": {"Vzz_1e21_V_per_m2": -6.38, "asymmetry": 0.16}, "W2": {"Vzz_1e21_V_per_m2": -4.09, "asymmetry": 0.78}, "Al": {"Vzz_1e21_V_per_m2": 0.53, "asymmetry": 0.79, "Vzz_axis": "along a", "isotope": "27Al", "quadrupole_coupling_size_MHz": 1.88, "highest_NQR_line_MHz": 0.515}}}, "ground_state": {"method": "r²SCAN", "program": "dft", "energy_above_hull_meV_per_atom": 44, "magnetic_order": "none"}, "notes_on_the_results": {"notes": ["By Löwdin's projections, Al's p orbital along the axis of Vzz holds 0.80 electrons, and the two across it 0.91 each on average. These counts move charge from anions to cations, so they compare only between sites with like neighbours, and to about 0.03 electron. In our tests an imbalance of under 0.2 electron followed the gradient poorly.", "At Ta1, Ta2, Ta3, W1 and W2, a coarser mesh of k-points may change the gradient by up to a quarter, or by 0.04 × 10²¹ V/m² where it is small.", "Where the asymmetry is near 1, Vzz's sign and axis say little."]}, "run_times": {"this_property": ["r²SCAN single point with electric field gradients, 2 runs (8 atoms): 12 s (1,300 k-points) and 18 s (2,808 k-points) on 16 vCPUs (AMD EPYC).", "r²SCAN single point (8 atoms, 640 k-points): 30 s on 4 vCPUs (AMD EPYC).", "Together these used 10 vCPU-minutes."]}}